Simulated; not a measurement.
{"formula": "Hf2Co2Si", "space_group": "Cmmm", "property": "altermagnetism and spin splitting", "method": {"name": "r²SCAN", "program": "dft", "known_error": "Its classing of a given order agreed with a second analysis for all 137 antiferromagnets in our tests, so it is as sure as the calculated order and structure."}, "notes": ["In the calculated order, spins are opposed in all of the Co–Co pairs at 2.60 Å and in none at 3.16 Å. The real crystal's pattern can be another.", "The values leave out spin–orbit coupling.", "The remaining notes are on the crystal's structure and ground state.", "r²SCAN puts the magnetic metals Cr, Fe and Co too low in energy beside many of their compounds, so one that has been made can seem unstable, most of all where that element is among its competing phases.", "r²SCAN can give a metal moments that are too large, or that the real one lacks, and can choose the wrong order."], "structure": {"cell": {"a": 3.987, "b": 12.352, "c": 3.162}, "sites": [["Hf", "4i", 0, 0.1384, 0], ["Co", "4j", 0, 0.3173, 0.5], ["Si", "2c", 0.5, 0, 0.5]], "relaxed_in": "r²SCAN", "starting_structure": "a guess, made by putting other elements into a structure that a learned potential had relaxed, and scaling its cell"}, "values": {"is_altermagnet": false, "largest_spin_moment_within_a_sphere_μB": 0.9}, "ground_state": {"method": "r²SCAN", "program": "dft", "energy_above_hull_meV_per_atom": 261, "magnetic_order": "antiferromagnetic"}, "notes_on_the_results": {"notes": ["It isn't an altermagnet, since a translation takes one spin's atoms to the other's, which makes the two spins' bands the same at every k-point. None of the orders that were searched is one."]}}